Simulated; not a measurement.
{"formula": "K3VO3S", "space_group": "P2_1/m", "property": "infrared spectrum", "method": {"name": "r²SCAN, from the harmonic vibrations at Γ and the Born charges", "program": "dft", "known_error": "In our tests of r²SCAN on 200 measured infrared and Raman lines of 41 crystals, half of the frequencies were within 1.6% and nine in ten within 7%, soft ones worst, but no intensity was compared with a measurement."}, "notes": ["By symmetry, the optical modes are 15Ag + 9Bg, seen in Raman spectra alone; and 8Au + 13Bu, seen in infrared spectra alone.", "Only a few kinds of bond are examined in naming a mode's motion, so it may also stretch others.", "The lines are at their harmonic, transverse frequencies. Stability away from Γ wasn't calculated. Intensities are areas, averaged over directions and for a mole of the formula as it's written. A relative one has the largest as 100, and is null where symmetry forbids the line. Brackets give the direction of the field that is absorbed. Only the main shares of the kinetic energy are given.", "The remaining notes are on the crystal's structure and ground state.", "In a chromate or an alkali metal's vanadate, the gap in r²SCAN can be too wide, as four were by 15 to 23% in our tests."], "caution": "Some of these results are doubtful; see the notes after them.", "values": {"infrared_active_lines": 21, "strongest_line_cm-1": 843, "its_intensity_km_per_mol": 800, "total_intensity_km_per_mol": 2950, "highest_polar_longitudinal_frequency_cm-1": 926, "lines": [{"frequency_cm-1": 59, "symmetry": "Ag", "relative_intensity": null, "raman_active": true, "kinetic_energy": "K 56%, O 19%, S 18%"}, {"frequency_cm-1": 69, "symmetry": "Bg", "relative_intensity": null, "raman_active": true, "kinetic_energy": "K 42%, O 38%, V 16%"}, {"frequency_cm-1": 75, "symmetry": "Bu (⊥ b)", "relative_intensity": 3, "raman_active": false, "kinetic_energy": "K 86%"}, {"frequency_cm-1": 80, "symmetry": "Au (∥ b)", "relative_intensity": 0, "raman_active": false, "kinetic_energy": "S 44%, O 30%, K 25%"}, {"frequency_cm-1": 86, "symmetry": "Bg", "relative_intensity": null, "raman_active": true, "kinetic_energy": "S 40%, K 36%"}, {"frequency_cm-1": 88, "symmetry": "Ag", "relative_intensity": null, "raman_active": true, "kinetic_energy": "K 64%, S 20%, O 15%"}, {"frequency_cm-1": 92, "symmetry": "Ag", "relative_intensity": null, "raman_active": true, "kinetic_energy": "V 32%, O 28%, K 27%", "motion": "shifts VO₃ groups"}, {"frequency_cm-1": 98, "symmetry": "Au (∥ b)", "relative_intensity": 2, "raman_active": false, "kinetic_energy": "O 79%, K 19%", "motion": "turns VO₃ groups"}, {"frequency_cm-1": 101, "symmetry": "Bg", "relative_intensity": null, "raman_active": true, "kinetic_energy": "O 61%, K 32%"}, {"frequency_cm-1": 105, "symmetry": "Bu (⊥ b)", "relative_intensity": 0, "raman_active": false, "kinetic_energy": "O 40%, S 29%, K 27%"}, {"frequency_cm-1": 110, "symmetry": "Au (∥ b)", "relative_intensity": 0, "raman_active": false, "kinetic_energy": "K 79%"}, {"frequency_cm-1": 112, "symmetry": "Ag", "relative_intensity": null, "raman_active": true, "kinetic_energy": "K 96%"}, {"frequency_cm-1": 120, "symmetry": "Ag", "relative_intensity": null, "raman_active": true, "kinetic_energy": "K 60%, V 18%"}, {"frequency_cm-1": 121, "symmetry": "Bg", "relative_intensity": null, "raman_active": true, "kinetic_energy": "K 61%, S 30%"}, {"frequency_cm-1": 127, "symmetry": "Bu (⊥ b)", "relative_intensity": 11, "raman_active": false, "kinetic_energy": "K 76%"}, {"frequency_cm-1": 128, "symmetry": "Au (∥ b)", "relative_intensity": 9, "raman_active": false, "kinetic_energy": "K 77%, S 18%"}, {"frequency_cm-1": 133, "symmetry": "Bg", "relative_intensity": null, "raman_active": true, "kinetic_energy": "K 57%, O 37%"}, {"frequency_cm-1": 135, "symmetry": "Ag", "relative_intensity": null, "raman_active": true, "kinetic_energy": "K 87%"}, {"frequency_cm-1": 139, "symmetry": "Au (∥ b)", "relative_intensity": 17, "raman_active": false, "kinetic_energy": "K 52%, O 37%"}, {"frequency_cm-1": 145, "symmetry": "Ag", "relative_intensity": null, "raman_active": true, "kinetic_energy": "K 65%, O 20%"}, {"frequency_cm-1": 148, "symmetry": "Bu (⊥ b)", "relative_intensity": 5, "raman_active": false, "kinetic_energy": "K 87%"}, {"frequency_cm-1": 154, "symmetry": "Bg", "relative_intensity": null, "raman_active": true, "kinetic_energy": "K 71%, O 21%"}, {"frequency_cm-1": 155, "symmetry": "Bu (⊥ b)", "relative_intensity": 14, "raman_active": false, "kinetic_energy": "K 76%"}, {"frequency_cm-1": 160, "symmetry": "Bu (⊥ b)", "relative_intensity": 0, "raman_active": false, "kinetic_energy": "K 90%"}, {"frequency_cm-1": 161, "symmetry": "Ag", "relative_intensity": null, "raman_active": true, "kinetic_energy": "K 78%"}, {"frequency_cm-1": 169, "symmetry": "Ag", "relative_intensity": null, "raman_active": true, "kinetic_energy": "K 60%, S 31%"}, {"frequency_cm-1": 172, "symmetry": "Bu (⊥ b)", "relative_intensity": 18, "raman_active": false, "kinetic_energy": "K 61%, S 26%"}, {"frequency_cm-1": 254, "symmetry": "Au (∥ b)", "relative_intensity": 0, "raman_active": false, "kinetic_energy": "O 71%, S 15%", "motion": "turns VO₃ groups"}, {"frequency_cm-1": 257, "symmetry": "Bg", "relative_intensity": null, "raman_active": true, "kinetic_energy": "O 71%, S 15%", "motion": "turns VO₃ groups"}, {"frequency_cm-1": 267, "symmetry": "Ag", "relative_intensity": null, "raman_active": true, "kinetic_energy": "O 68%, S 16%", "motion": "turns VO₃ groups"}, {"frequency_cm-1": 271, "symmetry": "Bu (⊥ b)", "relative_intensity": 0, "raman_active": false, "kinetic_energy": "O 64%, S 18%, V 16%", "motion": "turns VO₃ groups"}, {"frequency_cm-1": 321, "symmetry": "Bu (⊥ b)", "relative_intensity": 0, "raman_active": false, "kinetic_energy": "O 59%, S 37%"}, {"frequency_cm-1": 335, "symmetry": "Ag", "relative_intensity": null, "raman_active": true, "kinetic_energy": "O 60%, S 37%"}, {"frequency_cm-1": 342, "symmetry": "Au (∥ b)", "relative_intensity": 0, "raman_active": false, "kinetic_energy": "O 82%, V 17%", "motion": "bends VO₃ groups"}, {"frequency_cm-1": 350, "symmetry": "Bg", "relative_intensity": null, "raman_active": true, "kinetic_energy": "O 84%, V 15%", "motion": "bends VO₃ groups"}, {"frequency_cm-1": 366, "symmetry": "Ag", "relative_intensity": null, "raman_active": true, "kinetic_energy": "O 86%", "motion": "bends VO₃ groups"}, {"frequency_cm-1": 374, "symmetry": "Bu (⊥ b)", "relative_intensity": 2, "raman_active": false, "kinetic_energy": "O 84%", "motion": "bends VO₃ groups"}, {"frequency_cm-1": 458, "symmetry": "Bu (⊥ b)", "relative_intensity": 38, "raman_active": false, "kinetic_energy": "V 50%, S 34%, O 15%", "motion": "stretches V–S"}, {"frequency_cm-1": 470, "symmetry": "Ag", "relative_intensity": null, "raman_active": true, "kinetic_energy": "V 47%, S 36%, O 16%", "motion": "stretches V–S"}, {"frequency_cm-1": 843, "symmetry": "Au (∥ b)", "relative_intensity": 100, "raman_active": false, "kinetic_energy": "O 66%, V 34%", "motion": "stretches V–O antisymmetrically"}, {"frequency_cm-1": 847, "symmetry": "Bg", "relative_intensity": null, "raman_active": true, "kinetic_energy": "O 65%, V 34%", "motion": "stretches V–O antisymmetrically"}, {"frequency_cm-1": 865, "symmetry": "Bu (⊥ b)", "relative_intensity": 57, "raman_active": false, "kinetic_energy": "O 90%", "motion": "stretches V–O symmetrically"}, {"frequency_cm-1": 867, "symmetry": "Ag", "relative_intensity": null, "raman_active": true, "kinetic_energy": "O 89%", "motion": "stretches V–O symmetrically"}, {"frequency_cm-1": 876, "symmetry": "Ag", "relative_intensity": null, "raman_active": true, "kinetic_energy": "O 68%, V 31%", "motion": "stretches V–O antisymmetrically"}, {"frequency_cm-1": 878, "symmetry": "Bu (⊥ b)", "relative_intensity": 93, "raman_active": false, "kinetic_energy": "O 69%, V 31%", "motion": "stretches V–O antisymmetrically"}]}, "structure": {"cell": {"a": 6.595, "b": 5.872, "c": 8.77, "beta": 103.12}, "sites": [["K", "2e", 0.1865, 0.25, 0.0313], ["K", "2e", 0.2551, 0.25, 0.4996], ["K", "2e", 0.7194, 0.25, 0.223], ["V", "2e", 0.8019, 0.25, 0.709], ["O", "2e", 0.6891, 0.25, 0.5157], ["O", "4f", 0.0485, 0.5161, 0.2425], ["S", "2e", 0.5556, 0.25, 0.8475]], "relaxed_in": "r²SCAN", "starting_structure": "a calculated one from the Materials Project"}, "ground_state": {"method": "r²SCAN", "program": "dft", "energy_above_hull_meV_per_atom": 0, "magnetic_order": "none"}, "notes_on_the_results": {"notes": ["The second strongest line, at 878 cm⁻¹, is 93% as strong as the strongest, so a small error could make them change places.", "The Born charges, as means over directions and each element's atoms, are 1.20 for K, 2.70 for V, −1.58 for O and −1.57 for S. A line's dipole needn't follow from the mean Born charges, since their principal values run from −3.04 to −0.82 for O and from −2.52 to −1.09 for S."]}, "run_times": {"this_property": ["r²SCAN DFPT Γ-point phonons, permittivity and Born charges with their ground state (16 atoms, 36 k-points, further k-points of its own for the field's response): 24 s on 16 vCPUs (AMD EPYC)."]}}